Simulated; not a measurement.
{"formula": "BaEr2Si3O10", "space_group": "P2_1/m", "property": "relaxed structure and formation energy", "method": {"name": "r²SCAN", "program": "our DFT code", "known_error": "On compounds of trivalent lanthanides with 4f in the core in our tests, it missed measured volumes by 1.5% and five formation enthalpies by 0.1 eV per atom on average. Its competing phases and elements may have used any of our builds. Put on one zero, their energies agreed within 0.13 meV per atom in nine of ten, but about one magnetic run in fifty ended in another state."}, "notes": ["A learned potential took the relaxation's first steps, and DFT finished it. No distortion of lower symmetry was looked for, except any that an order of spins or orbitals brings, so the crystal may be unstable against one.", "The hull is built from a list of measured and predicted phases of these elements, in the same method. Most of those were relaxed by a learned potential and then loosely by DFT, which in a few left the potential's cell as it was.", "A label such as Si1 counts that element's sites, in the structure's order.", "The formation energy is relative to bcc Ba, hcp Er (taken without spin, though weak 5d moments would lower that metal by about 20 meV per atom in r²SCAN with 4f frozen), diamond Si and O₂ molecules.", "Our list of phases has no other structure of this formula, so none was compared.", "Er is calculated as trivalent, with its 4f electrons held in the core, so their moment and levels are left out. Its PAW file is pslibrary's, regenerated with an added f projector that was set by agreement with VASP.", "Holding 4f in the core leaves false steps in formation energy from one lanthanide to the next. In our tests against measurement, and relative to La₂O₃, the sesquioxides in plain r²SCAN are bound too weakly by 0.4 eV for each Pr, 0.25 for Nd and 0.1 for Sm, and too strongly by up to 0.1 for Tb to Er and 0.2 for Tm. Gd's and Lu's, with 4f in the valence, are 0.15 and 0.2 too weak on that scale. The steps are smaller in alloys. The energy above the hull mostly cancels these steps. A frozen 4f shell overstates the lanthanides' contraction. In our r²SCAN tests against measured cells, insulators' volumes were typically 2% too large with Pr or Nd and 1 to 2% too small with Dy to Tm, against 0.5% too large with Y, La or Lu.", "The gap in r²SCAN is usually too narrow, but the 4f levels that are left out, above all Pr's and Tb's, can really lie inside a wide gap, and make the real one narrower still."], "structure": {"cell": {"a": 5.376, "b": 12.154, "c": 6.822, "beta": 106.68}, "sites": [["Ba", "2e", 0.2396, 0.25, 0.4812], ["Er", "4f", 0.1549, 0.5999, 0.1823], ["Si", "2e", 0.4196, 0.25, 0.0119], ["Si", "4f", 0.3048, 0.5599, 0.7131], ["O", "2e", 0.1241, 0.25, 0.8637], ["O", "2e", 0.634, 0.25, 0.8881], ["O", "4f", 0.1034, 0.5488, 0.8528], ["O", "4f", 0.1612, 0.6207, 0.5008], ["O", "4f", 0.438, 0.056, 0.6924], ["O", "4f", 0.4519, 0.1426, 0.162]], "relaxed_in": "r²SCAN", "before_relaxation": {"source": "a measured one from the Crystallography Open Database", "space_group": "P2_1/m", "cell": {"a": 5.389, "b": 12.163, "c": 6.84, "beta": 106.47}, "sites": [["Ba", "2e", 0.2396, 0.25, 0.48], ["Er", "4f", 0.157, 0.5992, 0.1836], ["Si", "2e", 0.4179, 0.25, 0.011], ["Si", "4f", 0.3042, 0.5614, 0.713], ["O", "2e", 0.1236, 0.25, 0.8651], ["O", "2e", 0.6336, 0.25, 0.888], ["O", "4f", 0.1007, 0.551, 0.851], ["O", "4f", 0.1653, 0.6232, 0.5035], ["O", "4f", 0.4324, 0.0548, 0.6907], ["O", "4f", 0.4514, 0.1428, 0.1609]]}}, "values": {"formation_energy_eV_per_atom": -3.47, "energy_above_hull_meV_per_atom": 0, "band_gap_eV": 5.6, "gap_is_direct": true, "least_direct_gap_eV": 5.6, "density_g_per_cm3": 5.57, "volume_Å3_per_atom": 13.34, "magnetic_order_without_4f_moments": "none", "dimensions_of_bonding": 3, "is_polar": false, "nearest_neighbours_Å": {"Si–O": 1.6, "Er–O": 2.18, "Ba–O": 2.7}, "neighbours": {"Ba": "12 O (8 at 2.70 to 3.03 and 4 at 3.49 to 3.55 Å) and 1 Si at 3.47 Å [1 more O at 4.08 Å]", "Er": "6 O at 2.18 to 2.32 Å", "Si1 and Si2": "4 O at 1.60 to 1.68 Å [SiO₄ tetrahedron, angles 106 to 116°]", "O1 and O2": "1 Si at 1.61 to 1.62 Å, 2 Er at 2.27 to 2.32 Å and 1 Ba at 2.85 to 2.97 Å", "O3": "1 Si at 1.64 Å, 2 Er at 2.25 and 2.27 Å and 1 Ba at 3.49 Å", "O4 and O5": "1 Si at 1.60 to 1.61 Å, 1 Er at 2.18 Å and 1 Ba at 2.70 to 2.81 Å", "O6": "2 Si at 1.64 and 1.68 Å (136° apart) and 1 Ba at 3.03 Å"}, "shortest_distances_of_other_pairs_Å": {"Si–Si": 3.08, "Er–Si": 3.38, "Er–Er": 3.53, "Ba–Er": 3.86}, "lowest_mixture_of_other_formulas": [{"formula": "BaEr4Si5O17", "space_group": "P2_1/m", "share_of_atoms": 0.844, "formation_energy_eV_per_atom": -3.501, "structure_is_from": "the Materials Project"}, {"formula": "BaSiO3", "space_group": "C2/c", "share_of_atoms": 0.156, "formation_energy_eV_per_atom": -3.243, "structure_is_from": "the Materials Project"}], "energy_above_that_mixture_meV_per_atom": -9}, "measured": ["Measured at an unlisted temperature: a = 5.389 Å, b = 12.163 Å, c = 6.840 Å and β = 106.47° (Wierzbicka-Wieczorek et al., European Journal of Mineralogy, 2009; COD 9016047). The relaxed volume is 0.7% smaller. In the measured cell, the relaxed fractional coordinates put every atom within 0.04 Å of its measured place.", "Measured: volume 13.44 Å³/atom (diffraction)."], "notes_on_the_results": {"notes": ["Through its 12 O, Ba shares faces with 2 Er, edges with 2 Ba, 2 Er and 6 Si, and corners with 4 Er and 2 Si. Through its 6 O, Er shares a face with 1 Ba, edges with 1 Ba and 2 Er, and corners with 2 Ba and 6 Si. Through its 4 O, Si1 shares edges with 2 Ba, and corners with 4 Er and 2 Si (Si–O–Si 136°). Through its 4 O, Si2 shares edges with 2 Ba, and corners with 1 Ba, 4 Er and 1 Si (Si–O–Si 136°).", "The relaxed crystal is itself among the listed phases, one from the Materials Project, and the Materials Project or the COD lists a sample in its space group.", "No moments survive from a start with parallel spins.", "The band gap is direct, at Γ."]}, "run_times": {"relaxation_and_ground_state": ["The learned potential PET-OMat, first guess at the structure, which DFT may not use (32 atoms): 12 s on 4 vCPUs (Intel Xeon).", "Our DFT code, r²SCAN single point, 2 runs (32 atoms): 12 s (24 k-points, spin-polarised) and 15 s (105 k-points) on 16 vCPUs (AMD EPYC).", "Our DFT code, r²SCAN relaxation (32 atoms, 24 k-points, 6 steps): 17 s on 16 vCPUs (AMD EPYC).", "Our DFT code, r²SCAN single point with band energies, 2 runs (32 atoms, 24 k-points): 11 s (bands at 21 k-points) and 23 s (bands at 80 k-points) on 16 vCPUs (AMD EPYC).", "Together these used 22 vCPU-minutes."]}}